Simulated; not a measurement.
{"formula": "Y3Ni2Ga7", "space_group": "Cmmm", "property": "orbital make-up of the electronic states", "method": {"name": "r²SCAN, with Löwdin's projections of the states", "program": "our DFT code", "known_error": "In our tests on 61 crystals, our DFT code and VASP agreed within 0.05 eV on a centre and 1 point on a share nine times in ten, but another choice of orbitals often changes a share by 10 to 60% of itself, and typically moves a centre by 0.1 eV, or by 0.3 for an early metal's d and 0.7 for a metal's p."}, "notes": ["Our DFT code projects the states on free atoms' orbitals, made orthogonal by Löwdin's method, and our own script averages over energy, so counts and shares are approximate.", "A shell's centre is the mean energy of the middle 80% of its filled states, over all its element's atoms, and its marks are the means around their 10% and 90% points. Its count includes its share of the bonds, so a formally empty shell has one too.", "Energies are from the Fermi level, and states are counted down to −12 eV, or −17 for Y 4d, Ga 4s and Ga 4p. A shell may have gaps between its marks, so its centre is a mean and needn't be a level. Weight in a distant band can pull a mark far out, and the centre too.", "Densities of states are of both spins, and are converged to about 5%, except beside narrow peaks and in dips. Those at the Fermi level are averaged over about 0.1 eV, so beside a steep edge they take in its tail.", "The rest of the states lies in shells that aren't named, such as most elements' outer s, or in no orbital, as between the atoms. Most metals' empty p shells aren't projected on, so their neighbours' counts and shares take in part of that weight.", "The d shell of Y is wide enough to take in part of the neighbours' states, so its weight in the filled states and at the Fermi level can be too high."], "structure": {"cell": {"a": 4.14, "b": 25.506, "c": 4.148}, "sites": [["Y", "2a", 0, 0, 0], ["Y", "4j", 0, 0.3181, 0.5], ["Ni", "4i", 0, 0.1303, 0], ["Ga", "2c", 0.5, 0, 0.5], ["Ga", "4i", 0, 0.2223, 0], ["Ga", "4i", 0, 0.4139, 0], ["Ga", "4j", 0, 0.0863, 0.5]], "relaxed_in": "r²SCAN", "starting_structure": "a calculated one from the Alexandria database"}, "values": {"filled_shells": {"Y 4d": {"electrons_per_atom": 2.1, "centre_eV": -2.39, "lower_mark_eV": -6.8, "upper_mark_eV": -0.4}, "Ni 3d": {"electrons_per_atom": 8.8, "centre_eV": -2.16, "lower_mark_eV": -3.2, "upper_mark_eV": -1.1}, "Ga 4s": {"electrons_per_atom": 1.1, "centre_eV": -6.45, "lower_mark_eV": -9.1, "upper_mark_eV": -2.9}, "Ga 4p": {"electrons_per_atom": 2.2, "centre_eV": -2.89, "lower_mark_eV": -7.4, "upper_mark_eV": -0.6}}, "states_at_the_fermi_level_per_eV_per_atom": 0.44, "mean_states_per_eV_per_atom_in_ranges_from_the_fermi_level": {"−1.5 to 0 eV": 0.63, "−0.3 to 0 eV": 0.42, "0 to 0.3 eV": 0.41, "0 to 1.5 eV": 0.38}, "shares_at_the_fermi_level_percent": {"Ga 4p": 40, "Y 4d": 34, "Ni 3d": 19, "Ga 4s": 4, "the rest": 3}, "states_at_the_fermi_level_per_eV_per_atom_of_its_element": {"Y 4d": 0.59, "Ni 3d": 0.51, "Ga 4s": 0.031, "Ga 4p": 0.3}}, "ground_state": {"method": "r²SCAN", "program": "our DFT code", "energy_above_hull_meV_per_atom": 25, "magnetic_order": "none"}, "notes_on_the_results": {"notes": ["Within 1.5 eV of the Fermi level the density of states, per eV and atom and averaged over about 0.1 eV, is highest (0.83) at the lower end of that range. Within 1.5 eV of the Fermi level it is lowest (0.24) at the upper end of that range."]}, "run_times": {"this_property": ["Our DFT code, r²SCAN single point with density of states (12 atoms, 9×9×9 k-mesh, 16×16×16 k-mesh for the density of states): 2.7 min on 16 vCPUs (Intel Xeon)."]}}